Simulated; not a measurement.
{"formula": "Sr3Au4Sb4", "space_group": "Immm", "property": "plasma frequency and Fermi velocity", "method": {"name": "r²SCAN+rVV10", "program": "The DFT code and BoltzTraP2 26.3.1", "known_error": "In our tests on 28 metals, its plasma frequencies missed the measured ones by 13% in the median and were mostly too high, most of all in the magnets Fe and FeSn, at 1.7 and 2.6 times the measured."}, "notes": ["BoltzTraP2 interpolated the bands from 850 irreducible k-points. The sums over the Fermi surface are at 300 K, without spin–orbit coupling. The plasma frequency is Drude's, unscreened. All electrons are taken to have one mean free path λ, which isn't calculated. Correlations that make electrons heavier are left out."], "values": {"plasma_frequency_eV": 3.34, "rms_fermi_velocity_1e5_m_per_s": 6.41, "resistivity_times_mean_free_path_1e-16_ohm_m2": 33.0, "lowest_plasma_frequency_eV": 1.49, "highest_plasma_frequency_eV": 4.29, "resistivity_times_mean_free_path_along_best_axis_1e-16_ohm_m2": 20.2, "resistivity_times_mean_free_path_along_worst_axis_1e-16_ohm_m2": 109}, "structure": {"cell": {"a": 4.47, "b": 4.671, "c": 28.467}, "sites": [["Sr", "2a", 0, 0, 0], ["Sr", "4j", 0.5, 0, 0.3571], ["Au", "4i", 0, 0, 0.4529], ["Au", "4j", 0.5, 0, 0.1888], ["Sb", "4i", 0, 0, 0.2516], ["Sb", "4j", 0.5, 0, 0.0956]], "relaxed_in": "r²SCAN+rVV10", "starting_structure": "a calculated one from the Alexandria database"}, "ground_state": {"method": "r²SCAN+rVV10", "program": "dft", "energy_above_hull_meV_per_atom": 100, "magnetic_order": "none"}, "notes_on_the_results": {"notes": ["The plasma frequency is 4.29 eV along b, 3.58 along a and 1.49 along c, with a root mean square of 3.34. On their own k-mesh, these sums have 0.28 states per eV and atom at the Fermi level.", "The resistivity times λ is 20.2 × 10⁻¹⁶ Ω m² along b, 31.0 along a and 109 along c, with a harmonic mean of 33.0."]}, "run_times": {"this_property": ["r²SCAN+rVV10 single point with band energies, 7 runs (11 atoms, 144 k-points): from 9 s (bands at 57 k-points) to 91 s (bands at 320 k-points) on 16 vCPUs, summing to 3.9 min.", "BoltzTraP2, band interpolation and Boltzmann transport, 4 runs (11 atoms): from 5 s (6 bands, 57 irreducible k-points) to 9 s (7 bands, 850 irreducible k-points) on 4 vCPUs (AMD EPYC), summing to 29 s.", "Together these used 64 vCPU-minutes."]}}